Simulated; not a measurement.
{"formula": "Gd2Ni3Si5", "space_group": "Ibam", "property": "altermagnetism and spin splitting", "method": {"name": "r²SCAN", "program": "dft", "known_error": "Its classing of a given order agreed with a second analysis for all 137 antiferromagnets in our tests, so it is as sure as the calculated order and structure."}, "notes": ["The remaining notes are on the crystal's structure and ground state.", "r²SCAN can choose the wrong magnetic order in a metal."], "caution": "Some of these results are doubtful; see the notes after them.", "values": {"is_altermagnet": false, "largest_spin_moment_within_a_sphere_μB": 7.04, "best_other_order_less_best_altermagnet_meV_per_magnetic_atom": -2.3}, "structure": {"cell": {"a": 9.556, "b": 11.134, "c": 5.658}, "sites": [["Gd", "8j", 0.2373, 0.3693, 0], ["Ni", "4a", 0, 0, 0.25], ["Ni", "8j", 0.1126, 0.6332, 0], ["Si", "4b", 0.5, 0, 0.25], ["Si", "8g", 0, 0.236, 0.25], ["Si", "8j", 0.1496, 0.1081, 0]], "relaxed_in": "r²SCAN", "starting_structure": "a calculated one from the Open Quantum Materials Database"}, "ground_state": {"method": "r²SCAN", "program": "dft", "energy_above_hull_meV_per_atom": 0, "magnetic_order": "antiferromagnetic", "kind_of_order_is_decided_in_this_method": false}, "notes_on_the_results": {"notes": ["In the calculated order, spins are parallel out to 3.89 Å, and opposed in all of the Gd–Gd pairs at 4.06 Å and in none at 5.35 Å. The real crystal's pattern can be another.", "It isn't an altermagnet, since a translation takes one spin's atoms to the other's, which makes the two spins' bands the same at every k-point. Of the orders that were searched, the best altermagnet lies within 4 meV per Gd of it, which is too close to rank. That compares the best order of each sort on the structure and k-points of the search's rougher runs, and so leaves out what each gains by relaxing.", "The remaining notes are on the crystal's structure and ground state.", "The magnetic order is undecided, since the lowest states are too close to rank with confidence."]}}